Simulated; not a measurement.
{"formula": "ScIrPdSn", "space_group": "F-43m", "property": "optical response and colour of a metal", "method": {"name": "r²SCAN", "program": "dft", "known_error": "In our tests on 21 metals, its reflectance near 633 nm missed the measured one by 4 percentage points in the median, but by 19 to 28 in copper, TiN and AuAl₂, and in an earlier test by 38 in VN."}, "notes": ["The spectrum is that of independent particles, without local fields or spin–orbit coupling. The free electrons' damping isn't calculated, but taken as 0.1 eV. The transitions between bands are smeared by 0.1 eV, and their lifetimes, which would smooth peaks and dips, are left out.", "A reflectance is a flat surface's at normal incidence, and the colour is that of its mirror reflection in daylight. They and ε are means over polarisations. The film is free-standing and has that mean ε, and the sunlight is AM1.5G. The sphere is far smaller than the wavelength, and a value for a range is a mean over photon energy. The dip is the lowest clear local minimum from 390 to 750 nm, and its place is only rough.", "The lowest plasmon is taken as the first energy at which ε₁ rises through zero with an ε₂ under 2, or under 5 if that zero is sharp. The strongest peak of energy loss can lie far higher. Over 8 eV ε₁ often grazes zero, so the plasmon can be many eV wide, and another zero could have counted. Its energy hasn't been tested against measurement."], "values": {"unscreened_plasma_energy_of_free_electrons_eV": 5.22, "lowest_plasmon_eV": 13.72, "interband_onset_eV": null, "reflectance_percent": {"450 nm": 39, "550 nm": 40, "633 nm": 38, "650 nm": 36}, "permittivity_at_633_nm": {"ε1": 5.9, "ε2": 11}, "dip_in_reflectance": {"wavelength_nm": 680, "reflectance_percent": 33}, "interband_ε2": {"0.5 eV": 46, "0.75 eV": 59, "1 eV": 15, "1.25 eV": 6.1, "1.5 eV": 12, "2 eV": 12, "3 eV": 12, "5 eV": 15}, "colour_CIELAB": {"L*": 70, "a*": -2, "b*": 1, "C*": 2}, "sunlight_absorbed_by_an_opaque_piece_percent": 46, "daylight_through_a_10_nm_film_percent": 35, "absorption_of_a_small_sphere_in_water_um2_per_um3": {"400 to 700 nm": 15, "700 to 1350 nm": 10}, "mean_interband_ε2_from_800_to_2500_nm": 27}, "structure": {"cell": {"a": 6.487}, "sites": [["Sc", "4a", 0, 0, 0], ["Ir", "4c", 0.25, 0.25, 0.25], ["Pd", "4d", 0.75, 0.75, 0.75], ["Sn", "4b", 0.5, 0.5, 0.5]], "relaxed_in": "r²SCAN", "starting_structure": "a calculated one from the Alexandria database"}, "ground_state": {"method": "r²SCAN", "program": "dft", "energy_above_hull_meV_per_atom": 50, "magnetic_order": "none"}, "notes_on_the_results": {"notes": ["The mean ε₁ first rises through zero at 1.75 eV, but with an ε₂ of 7.7 that is too damped to count as a plasmon. The lowest zero that is sharp, or has little loss, is the plasmon at 13.72 eV.", "Up to 8 eV, the mean ε₂ of the transitions between bands has local peaks of 61 at 0.7 eV, 13 at 1.6 eV, 14 at 3.2 eV and 15 at 4.9 eV. It is already over 1 at 0.3 eV, the lowest energy that is looked at, so no onset is given. A clear window, in which it stays under 1 just above the plasmon, is looked for only where the plasmon lies under 5 eV.", "Between 0.5 and 5 eV, a small sphere of it in water absorbs with its most prominent peak at 1.72 eV, where its cross-section for each volume is 21 μm² per μm³ and ε is −1.6 + 8.2i. By 5 eV that cross-section has risen further, to 35. The sphere's plasmon needs ε₁ near −3.5 and a small ε₂."]}, "run_times": {"this_property": ["r²SCAN single point with independent-particle optics (4 atoms, 1,024 k-points, 67 bands, k·p interpolation between the k-points): 35 s on 4 vCPUs (AMD EPYC)."]}}